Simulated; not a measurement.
{"formula": "BaCdOTe", "space_group": "P6_3mc", "property": "electric field gradients and quadrupole couplings", "method": {"name": "r²SCAN+rVV10", "program": "dft", "known_error": "In our tests on 74 crystals, 83 quadrupole couplings of various elements lay typically 10% from the measured ones, and within 25% four times in five, though small ones can be far off."}, "notes": ["The gradients are for atoms at rest. Vzz is the tensor's principal value of largest size. A coupling is the size of eQVzz/h, for the isotope's tabulated quadrupole moment Q (Stone, IAEA, INDC(NDS)-0833, 2021).", "Spin–orbit coupling is left out, which can move the gradients at and beside Te. In our tests it moved some heavy elements' by next to nothing, and Bi's in Bi₂Se₃ by over half.", "The remaining notes are on the crystal's structure and ground state.", "The gap of an oxide of Zn, Cd, In or tetravalent Sn in r²SCAN+rVV10 is often half the real one.", "With spin–orbit coupling a gap in r²SCAN+rVV10 is usually too narrow, so it needn't be nearer the real one than the gap without."], "structure": {"cell": {"a": 4.436, "c": 13.067}, "sites": [["Ba", "2b", "1/3", "2/3", 0], ["Cd", "2a", 0, 0, 0.2062], ["O", "2a", 0, 0, 0.0438], ["Te", "2b", "1/3", "2/3", 0.2957]], "relaxed_in": "r²SCAN+rVV10", "starting_structure": "a calculated one from the Alexandria database"}, "values": {"sites": {"Ba": {"Vzz_1e21_V_per_m2": 15.9, "asymmetry": 0.0, "isotope": "137Ba", "quadrupole_coupling_size_MHz": 90.5, "highest_NQR_line_MHz": 45.3}, "Cd": {"Vzz_1e21_V_per_m2": -10.4, "asymmetry": 0.0}, "O": {"Vzz_1e21_V_per_m2": 6.92, "asymmetry": 0.0, "Vzz_axis": "along c (towards a neighbouring Cd)", "isotope": "17O", "quadrupole_coupling_size_MHz": 4.28, "highest_NQR_line_MHz": 1.29}, "Te": {"Vzz_1e21_V_per_m2": -6.94, "asymmetry": 0.0}}}, "ground_state": {"method": "r²SCAN+rVV10", "program": "dft", "energy_above_hull_meV_per_atom": 0, "magnetic_order": "none"}, "notes_on_the_results": {"notes": ["By Löwdin's projections, O's p orbital along the axis of Vzz holds 1.62 electrons, and the two across it 1.73 each on average. These counts move charge from anions to cations, so they compare only between sites with like neighbours, and to about 0.03 electron. In our tests an imbalance of under 0.2 electron followed the gradient poorly."]}, "run_times": {"this_property": ["r²SCAN+rVV10 single point with electric field gradients (8 atoms, 243 k-points): 27 s on 4 vCPUs (Intel Xeon).", "r²SCAN+rVV10 single point (8 atoms, 243 k-points): 28 s on 4 vCPUs (Intel Xeon).", "Together these used 3.7 vCPU-minutes."]}}